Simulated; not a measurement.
{"formula": "SrZrN2", "space_group": "P4/nmm", "property": "electric field gradients and quadrupole couplings", "method": {"name": "r²SCAN", "program": "dft", "known_error": "In our tests on 74 crystals, 83 quadrupole couplings of various elements lay typically 10% from the measured ones, and within 25% four times in five, though small ones can be far off."}, "notes": ["The gradients are for atoms at rest. Vzz is the tensor's principal value of largest size. A coupling is the size of eQVzz/h, for the isotope's tabulated quadrupole moment Q (Stone, IAEA, INDC(NDS)-0833, 2021). A site's number counts its element's sites in the structure's order.", "The remaining notes are on the crystal's structure and ground state.", "The gap in r²SCAN is typically 20 to 30% too narrow, by our tests."], "structure": {"origin_choice": 2, "cell": {"a": 4.056, "c": 8.275}, "sites": [["Sr", "2c", 0.25, 0.25, 0.3579], ["Zr", "2c", 0.25, 0.25, 0.9052], ["N", "2a", 0.75, 0.25, 0], ["N", "2c", 0.25, 0.25, 0.6626]], "relaxed_in": "r²SCAN", "starting_structure": "a calculated one from the Materials Project"}, "values": {"sites": {"Sr": {"Vzz_1e21_V_per_m2": 2.51, "asymmetry": 0.0, "isotope": "87Sr", "quadrupole_coupling_size_MHz": 18.5, "highest_NQR_line_MHz": 3.09}, "Zr": {"Vzz_1e21_V_per_m2": 1.4, "asymmetry": 0.0, "isotope": "91Zr", "quadrupole_coupling_size_MHz": 5.97, "highest_NQR_line_MHz": 1.79}, "N1": {"Vzz_1e21_V_per_m2": 1.45, "asymmetry": 0.0, "Vzz_axis": "along c", "isotope": "14N", "quadrupole_coupling_size_MHz": 0.718, "highest_NQR_line_MHz": 0.539}, "N2": {"Vzz_1e21_V_per_m2": -3.21, "asymmetry": 0.0, "Vzz_axis": "along c (towards a neighbouring Zr)", "isotope": "14N", "quadrupole_coupling_size_MHz": 1.59, "highest_NQR_line_MHz": 1.19}}}, "ground_state": {"method": "r²SCAN", "program": "dft", "energy_above_hull_meV_per_atom": 0, "magnetic_order": "none"}, "notes_on_the_results": {"notes": ["By Löwdin's projections, N1's p orbital along the axis of Vzz holds 1.44 electrons, and the two across it 1.42 each on average; N2's p orbital along the axis of Vzz holds 1.42 electrons, and the two across it 1.40 each on average. These counts move charge from anions to cations, so they compare only between sites with like neighbours, and to about 0.03 electron. In our tests an imbalance of under 0.2 electron followed the gradient poorly."]}, "run_times": {"this_property": ["r²SCAN single point with electric field gradients (8 atoms, 294 k-points): 7 s on 4 vCPUs (AMD EPYC).", "r²SCAN single point (8 atoms, 294 k-points): 8 s on 4 vCPUs (AMD EPYC).", "Together these used 60 vCPU-seconds."]}}